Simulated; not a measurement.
{"formula": "Ag2MgSiTe4", "space_group": "I-42m", "property": "band gap under pressure", "method": {"name": "r²SCAN+rVV10, from cells of slightly less and more volume with the shape and atoms relaxed, at 0 K", "program": "dft", "known_error": "In our tests of r²SCAN on nine mostly stiff crystals without moments, the gap's dE/d ln V was on average 1.0 eV from the measured one and its dE/dP 7 meV per GPa, though a soft crystal's error per GPa can be many times that."}, "notes": ["The slopes leave out spin–orbit coupling, which can change them.", "The remaining notes are on the crystal's structure and ground state.", "r²SCAN+rVV10 puts Cu's and Ag's filled d levels too high, so such a compound's gap is typically 0.6 to 1.1 eV too narrow, and can close.", "With spin–orbit coupling a gap in r²SCAN+rVV10 is usually too narrow, so it needn't be nearer the real one than the gap without."], "structure": {"cell": {"a": 6.265, "c": 12.552}, "sites": [["Ag", "4d", 0, 0.5, 0.25], ["Mg", "2a", 0, 0, 0], ["Si", "2b", 0, 0, 0.5], ["Te", "8i", 0.2296, 0.2296, 0.3799]], "relaxed_in": "r²SCAN+rVV10", "starting_structure": "a calculated one, made by putting other elements into a structure from the Materials Project or the Crystallography Open Database and relaxing it with the learned potential PET-OMat"}, "values": {"gap_slope_with_pressure_meV_per_GPa": 55.5, "gap_slope_with_log_volume_eV": -2.57, "least_direct_gap_slope_with_log_volume_eV": -2.57, "hydrostatic_bulk_modulus_GPa": 46.3}, "ground_state": {"method": "r²SCAN+rVV10", "program": "dft", "energy_above_hull_meV_per_atom": 26, "band_gap_eV": 0.99, "band_gap_with_spin_orbit_eV": 0.81, "magnetic_order": "none"}, "notes_on_the_results": {"notes": ["With 2% less and more volume (steps of 0.02 in ln V), and the shape and atoms relaxed, the pressure changes by +0.97 and −0.88 GPa, which is a bulk modulus of 46.3 GPa. Each 1% of volume changes a by 0.32% and c by 0.37%.", "The r²SCAN+rVV10 gap changes by +53 meV when squeezed and by −50 meV when stretched, so dE/d ln V is −2.57 eV and dE/dP is 55.5 meV per GPa.", "The gap stays direct, so the least direct gap has nearly the same slope."]}, "run_times": {"this_property": ["r²SCAN+rVV10 relaxation in a fixed cell, 5 runs (8 atoms, 147 k-points): from 11 s (1 step) to 32 s (3 steps) on 16 vCPUs, summing to 96 s.", "r²SCAN+rVV10 single point with band energies, 3 runs (8 atoms, bands at 31 k-points): from 15 s (36 k-points) to 42 s (5×5×5 k-mesh) on 4 vCPUs (AMD EPYC), summing to 75 s.", "Together these used 31 vCPU-minutes."]}}